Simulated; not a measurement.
{"fragment": "CH3C(CH2)NCCH3", "formula": "C5H8N", "face": "CoSi₂(110)", "about": "Part of a network of reactions for the thermal atomic layer deposition of CoSi2 on itself. The slab was cut from the crystal at rev-vdW-DF2's lattice (a = 5.349 Å), and is 7.6 Å thick, with its lowest 60% of atoms held and Co and Si outermost. In rev-vdW-DF2 its surface energy is 16% above that of the lowest face that was tried, (111), at chemical potentials midway between those of the film's equilibria with its two neighbouring solids. In rev-vdW-DF2's tests of this slab with Cl, CO and an adatom, a finer k-mesh than the energies' moved an energy of adsorption by up to 0.03 eV (1.8%), a wider cell (where the site was the same) by 0.02 eV (1.3%), and more held layers by 0.03 eV (1.8%), where the percentages are of those energies' mean size.", "method": "Plane-wave PAW DFT. rev-vdW-DF2 made the structures and vibrations, from starts that learned potentials proposed, and r²SCAN+rVV10, optB88-vdW and RPBE are single points on those structures. optB88-vdW is close kin to rev-vdW-DF2, so their agreement shows little, and RPBE has no dispersion, so it binds large fragments too weakly. A star marks what is adsorbed. Each fragment is alone in its cell on a clean face, where a film that grows is crowded and rough. Energies are electronic, with no zero-point energy unless they say so. The slab is Co30Si60, with its lowest 54 atoms held, in a cell of 1.21 nm² by 25 Å, with a dipole correction. Its k-mesh is 2×2 shifted for structures and 3×3 shifted for energies, which are extrapolated from a Gaussian smearing of 0.2 eV. Each energy had a search for lower electronic states. rev-vdW-DF2's also tested for a magnet, and the other methods have spin only where it found one. Free molecules and solids were relaxed in rev-vdW-DF2 too, in cells and meshes of their own, and each method has one cutoff for them and the slab. Atoms count as bonded within 1.22 times the sum of their covalent radii plus 0.1 Å, and hollows of different stacking aren't told apart. Wavenumbers are with the slab held still, so by the reduced mass the stretch of a bond to one of its atoms is too low, by up to about half where that atom is much the lighter.", "search": "The learned potential PET-MAD relaxed 112 starts, which were made by docking it at random sites. It then tried 96 changes to the lowest. Another learned potential relaxed 144 more starts. DFT relaxed 5 of the proposed structures.", "known_errors": ["Against 9 binding energies of H, O and small molecules on Ru, Rh and Ir, derived from measurements, the mean absolute error was 0.33 eV (29% of the mean size) in rev-vdW-DF2, 0.49 (43%) in r²SCAN+rVV10, 0.33 (29%) in optB88-vdW and 0.29 (25%) in RPBE. In rev-vdW-DF2, all of them were too strong. RPBE's error is mostly that of NH₃ and two alkanes, which it binds too weakly or not at all. In rev-vdW-DF2, 7 differences between them of over 0.2 eV (0.61 on average) were 25% off, and 100% had the right sign. So rev-vdW-DF2 missed our pass mark (0.2 eV and 25%, with differences under 50% off and 85% right in sign). Trends between faces are barely tested. No measured case had a halogen, a precursor or a large ligand, or was on Mo or a compound.", "A random 75 early fragments were searched again, about three times as hard and from another seed. In rev-vdW-DF2 that found a state over 0.1 eV lower (3% of a mean formation energy) in 6 of them, by at most 0.8 eV. The larger ones among them had had about 50 to 65 starts on PET-MAD, where later ones have 112."], "first_starts_that_became_something_else_on_PET-MAD": {"CH3CCH2* + CH3CN*": 1}, "formation_energy_eV": {"reaction": "5 CH4(g) + NH3(g) → CH3C(CH2)NCCH3* + 7.5 H2(g)", "rev-vdW-DF2": 4.11, "r²SCAN+rVV10": 4.64, "optB88-vdW": 3.99, "RPBE": 6.19, "range": "2.20 eV, 46% of their mean size (0.65 eV without RPBE)", "signs": "agree"}, "in_rev-vdW-DF2": {"bonded": "C to 1 Si; N to 1 Co; C to 2 Si", "bonds_to_the_slab_Å": {"C1–Si(s)": [1.94], "N9–Co(s)": [2.08], "C10–Si(s)": [1.91, 2.03]}, "own_bonds_Å": {"C1–C4": 1.49, "C4–C5": 1.5, "C4–N9": 1.31, "N9–C10": 1.47, "C10–C11": 1.52}, "bader_charge_e": -1.74, "bader_charges_e": {"C1": -0.59, "C4": 0.57, "C5": 0.01, "N9": -1.12, "C10": -0.81, "C11": 0.03}, "work_function_eV": {"clean": 5.09, "with_it": 4.32}, "d_band_centre_of_the_bonded_atoms_when_clean_eV": -1.17, "largest_move_of_a_slab_atom_Å": 0.46, "poses_and_their_eV_above_it_on_the_structures_mesh": [["C to 1 Si; N to 1 Co; C to 2 Si", 0.0], ["C to 1 Si; N to 1 Si; C to 1 Co and 1 Si", 0.04], ["C to 1 Co and 1 Si; C to 1 Co; N to 1 Si; C to 1 Si", 0.1], ["C to 1 Co (×2); N to 1 Si; C to 1 Si", 0.16], ["C to 1 Si (×2); C to 1 Co; N to 1 Si", 0.31]], "structure_Å": "C1 0.00 0.00 1.90; H2 -0.88 -0.38 2.45; H3 0.89 -0.55 2.25; C4 0.13 1.47 2.05; C5 1.16 2.03 2.99; H6 2.01 1.35 3.08; H7 0.71 2.14 4.00; H8 1.53 3.02 2.67; N9 -0.69 2.21 1.35; C10 -0.64 3.67 1.31; C11 -0.90 4.41 2.61; H12 -1.79 4.00 3.11; H13 -1.09 5.47 2.40; H14 -0.06 4.36 3.32; Si(s) -0.45 -0.31 0.04; Co(s) -2.11 1.42 0.04; Si(s) -1.91 3.80 -0.11; Si(s) 0.82 4.37 0.07"}, "doubts": ["Some of these results are doubtful; see the notes after them."], "notes_on_the_results": {"doubts": ["It moves distant atoms of the slab by up to 0.46 Å, so its energy may include a change of the face itself."]}, "run_times": ["a search for a fragment's poses with the learned potential PET-MAD (104 atoms): 1,129 s on 16 vCPUs (AMD EPYC).", "relaxations with a learned potential, and not DFT (104 atoms): 39 s on one shared H100.", "rev-vdW-DF2 relaxation of a slab, 6 runs (90 to 104 atoms): 25 to 410 s each on 16 vCPUs (AMD EPYC, Intel Xeon).", "rev-vdW-DF2 single point on a slab, with a search for lower electronic states, 4 runs (90 to 104 atoms): 59 to 573 s each on 16 vCPUs (AMD EPYC, Intel Xeon).", "r²SCAN+rVV10 single point on a slab, with a search for lower electronic states, 2 runs (90 to 104 atoms): 132 to 148 s each on 16 vCPUs (AMD EPYC, Intel Xeon).", "optB88-vdW single point on a slab, with a search for lower electronic states, 2 runs (90 to 104 atoms): 97 to 154 s each on 16 vCPUs (Intel Xeon).", "RPBE single point on a slab, with a search for lower electronic states, 2 runs (90 to 104 atoms): 38 to 66 s each on 16 vCPUs (AMD EPYC).", "rev-vdW-DF2 force constants of an adsorbate by finite differences in the DFT code, 3 runs (104 atoms): 509 to 861 s each on 16 vCPUs (AMD EPYC, Intel Xeon)."]}